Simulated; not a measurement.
{"formula": "Ni7Pt", "space_group": "Fm-3m", "property": "Raman spectrum", "method": {"name": "harmonic modes at Γ, from force constants by displacements in r²SCAN", "program": "The DFT code, with our own scripts for the modes and their symmetries", "known_error": "In our tests on 8 metals, half of 23 measured Raman lines were met within 2.1%, but three were 13 to 15% off."}, "notes": ["Scattering by magnons is left out.", "The k-points can move a metal's low modes far: in our tests a denser mesh raised one by half in one metal, and made a large imaginary one real in another.", "The values leave out spin–orbit coupling.", "The remaining notes are on the crystal's structure and ground state.", "r²SCAN can give a metal moments that are too large, or that the real one lacks, and can choose the wrong order."], "structure": {"cell": {"a": 7.119}, "sites": [["Ni", "4a", 0, 0, 0], ["Ni", "24d", 0, 0.25, 0.25], ["Pt", "4b", 0.5, 0.5, 0.5]], "relaxed_in": "r²SCAN", "starting_structure": "a calculated one from the Alexandria database"}, "values": {"lines_allowed_by_symmetry": 0, "strongest_line_cm-1": null, "strongest_line_percent_of_area": null, "strongest_line_efficiency_1e-9_per_cm_per_sr": 0, "total_efficiency_1e-9_per_cm_per_sr": 0, "lines": [], "optical_modes_by_where_symmetry_allows_them": {"infrared": "4T1u", "neither Raman nor infrared": "A2u + Eu + 2T2u"}}, "ground_state": {"method": "r²SCAN", "program": "dft", "energy_above_hull_meV_per_atom": 10, "magnetic_order": "ferromagnetic"}, "notes_on_the_results": {"notes": ["There is no first-order Raman line. Weaker scattering by pairs of phonons isn't calculated.", "A separate calculation of its harmonic spectrum, by frozen waves, found no imaginary mode at its own wavevectors."]}, "run_times": {"this_property": ["r²SCAN finite-difference Γ-point phonons with their ground state (8 atoms, 1,024 k-points, spin-polarised): 2.8 min on 16 vCPUs (AMD EPYC)."]}}